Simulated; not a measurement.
{"material": "amorphous SiO₂/largely crystalline HfO₂ with an oxide layer of 50% Be and 50% Sn", "family": "dipole layers between amorphous silica and largely crystalline hafnia", "design": {"dopant": "Sn", "codopant": "Be", "share": 50}, "added_cations_1e14_per_cm2": {"Be": 3.63, "Sn": 3.63}, "method": "Learned potentials made this structure. NEP89 quenched the two films, and PET-MAD relaxed them, and then, with every mass set to 25 u, melted the middle of the stack at 5000 K, held it at 3200 K for 4.5 ps, cooled it to 1400 K in 9 ps and then to 100 K, and relaxed it. r²SCAN at 500 eV (PAW, Γ point, dipole correction) then relaxed it for up to 12 steps, towards 0.12 eV/Å. Atoms tagged 0 stayed where the potentials put them, and those tagged 2 moved as one body. The undoped stacks' and crystalline oxides' values were calculated beforehand in the DFT code, with the same PAW files. A threshold shift is the vacuum step of a blank, which is the same stack with a layer of HfO₂, less this stack's.", "check_against_measurements": "This method missed its check: for six elements, differences between mean shifts were 0.32 V off, where 0.25 was allowed and predicting no change gives 0.44. That supports a large change's direction, and not its size. The other quantities are unchecked. No measured shift was compared for Be. No measured shift was compared for Sn.", "limits": "There is no silicon channel, gate metal or fixed charge, and the layer was put at the interface by hand. The potentials have no explicit long-range electrostatics. PET-MAD's energies favour large dipoles more than r²SCAN's do, so it probably exaggerates differences between layers. The slab's free faces can set its gap. The melt's height is fixed by an assumed volume for each oxide, which the added thickness mostly repeats.", "note": "This is one small glass. Its step scatters from glass to glass by 0.6 to 1.2 V, depending on the layer, so only the mean of many is a prediction. A state's shares are as the DFT code divides it among the atoms, and another division would give other shares.", "zero_of_the_shifts": "The blank only adds HfO₂ to HfO₂, which should shift nothing, yet its vacuum step lies 0.26 ± 0.05 V from that of the stack with no layer, for an unknown cause. So the zero of these shifts is unsure by about that much, and those from the blank were mostly more negative than the measured ones.", "threshold_shift_of_all_cells_V": {"mean": -0.002, "standard_error": 0.074, "cells": 120, "mean_from_the_stack_with_no_layer": 0.257}, "left_out_of_the_mean_because": "the gap was under 0.2 eV", "r2SCAN": {"vacuum_step_hafnia_less_silica_eV": -1.4, "slab_gap_eV": 0.015, "highest_filled_state_shares": {"O": 0.9, "Si": 0.01, "Hf": 0.04, "Be": 0.01, "Sn": 0.06}, "lowest_empty_state_shares": {"O": 0.77, "Si": 0.01, "Hf": 0.02, "Be": 0.01, "Sn": 0.18}, "threshold_shift_V": -0.26, "largest_force_left_eV_per_angstrom": 0.108, "dopants": {"Be": {"effective_coordination_number": 3.06, "oxygen_bond_angstrom": 1.568, "share_of_its_oxygens_on_Si": 0.54, "share_of_its_oxygens_on_Hf": 0.46}, "Sn": {"effective_coordination_number": 4.36, "oxygen_bond_angstrom": 2.052, "share_of_its_oxygens_on_Si": 0.39, "share_of_its_oxygens_on_Hf": 0.78}}, "Si_O_Si_bridges": 41, "oxygens_on_one_Si": 14, "O_O_bonds": 0}, "structure_from_the_learned_potentials": {"cell_angstrom": [10.5, 10.5, 29.0], "elements": "O O O O O O Si O O O O Si O Si O O O O O O Si Si O O O Si O O Si Si O O Si O O O Si Si O O O Si O Si O Si O O O O O Si Si Si O O Si Si O Si O Si O Si O O O Si O O O Si O Hf Hf O O Hf O Hf Hf O O Hf O O Hf O O O O O Hf Hf Hf O O O O O O Hf O Hf O O O Hf O Hf O Hf Hf Hf O O Hf O O O O O O Hf O O O O O O O O Hf O O O Hf Hf O O Hf Hf O O O Be O O O Sn Sn O O O Sn O Be O Be O O O Sn Be", "tags": "01110010100100101010101110010100001011001011010001100111001001001101110112221122112222222111111122212222122211122111112121111222112112212122211111111111111111111111", "positions_angstrom": [[5.513, 0.102, 5.8], [9.512, 0.768, 10.04], [2.477, 6.676, 12.407], [6.475, 7.088, 10.408], [1.048, 9.253, 6.564], [4.401, 6.578, 8.689], [4.298, 3.667, 9.946], [0.268, 1.223, 5.759], [2.419, 3.411, 15.66], [9.171, 1.807, 7.745], [7.974, 6.078, 5.631], [1.96, 4.412, 14.431], [6.774, 4.021, 6.609], [9.333, 6.546, 8.373], [9.138, 2.202, 13.665], [2.059, 8.61, 8.878], [9.233, 4.495, 12.207], [5.366, 3.629, 8.691], [9.13, 6.385, 10.053], [2.837, 3.448, 9.251], [5.191, 7.642, 9.583], [8.251, 4.642, 6.41], [4.2, 4.98, 10.978], [7.983, 7.586, 12.364], [0.781, 3.703, 13.636], [6.03, 10.327, 8.814], [4.247, 4.987, 6.646], [6.69, 0.163, 10.22], [10.263, 1.562, 8.898], [2.666, 9.171, 10.316], [8.074, 7.434, 7.818], [4.642, 2.486, 6.392], [9.298, 1.867, 6.125], [9.106, 3.44, 5.688], [1.953, 2.44, 11.409], [2.879, 0.58, 6.299], [9.073, 0.704, 14.328], [1.572, 7.952, 12.814], [4.71, 0.629, 8.274], [7.489, 8.835, 5.704], [7.747, 0.606, 15.212], [4.408, 0.924, 6.684], [1.609, 8.861, 11.472], [3.316, 1.558, 11.591], [7.22, 0.104, 7.761], [3.751, 5.674, 12.407], [5.75, 8.758, 8.577], [9.016, 5.047, 7.799], [2.831, 7.26, 6.743], [4.555, 2.396, 10.919], [3.137, 0.193, 10.665], [1.318, 0.357, 6.68], [1.547, 7.996, 7.47], [1.51, 3.51, 10.242], [10.484, 7.556, 12.901], [0.989, 4.939, 10.743], [7.268, 7.373, 6.385], [4.265, 6.544, 7.067], [8.581, 8.881, 10.162], [5.257, 3.793, 7.078], [1.049, 0.831, 8.217], [9.115, 8.298, 13.343], [5.643, 7.14, 6.424], [7.098, 10.354, 6.149], [9.221, 4.666, 14.893], [4.056, 8.286, 10.556], [0.276, 7.023, 7.753], [9.645, 3.764, 13.583], [3.272, 4.496, 13.446], [0.258, 2.998, 9.387], [8.124, 0.929, 5.487], [8.032, 7.534, 10.714], [2.412, 1.875, 19.634], [0.431, 1.819, 23.082], [0.432, 7.074, 23.08], [5.684, 2.972, 23.504], [8.946, 1.622, 19.521], [5.372, 4.955, 16.572], [9.185, 8.223, 23.505], [9.182, 9.658, 21.976], [0.53, 1.052, 19.33], [6.857, 4.647, 18.114], [2.177, 8.221, 23.506], [7.431, 7.075, 23.085], [7.431, 0.569, 21.496], [3.931, 0.569, 21.494], [2.182, 4.408, 21.984], [5.682, 8.223, 23.513], [9.182, 5.781, 23.454], [5.789, 2.998, 19.982], [8.266, 9.604, 17.284], [9.61, 7.11, 19.41], [4.975, 8.729, 18.243], [1.448, 9.817, 15.829], [7.726, 10.272, 19.058], [8.866, 7.776, 14.873], [7.435, 3.296, 21.689], [3.932, 5.82, 21.498], [0.435, 5.812, 21.501], [8.956, 9.908, 13.227], [0.433, 3.286, 21.691], [3.931, 7.071, 23.085], [5.679, 0.531, 23.45], [2.181, 9.656, 21.975], [6.997, 1.372, 17.893], [0.432, 8.536, 21.682], [2.184, 5.779, 23.455], [5.683, 4.412, 21.979], [1.968, 8.715, 14.168], [4.418, 1.616, 19.583], [5.912, 9.652, 16.876], [5.681, 9.66, 21.981], [9.185, 4.41, 21.983], [7.726, 6.447, 18.978], [4.07, 6.29, 15.565], [8.97, 4.562, 19.734], [2.33, 3.359, 18.026], [5.426, 10.28, 19.611], [2.18, 2.968, 23.512], [0.713, 5.224, 17.367], [3.932, 3.294, 21.694], [0.689, 10.288, 17.724], [1.999, 4.391, 19.831], [2.512, 6.607, 16.866], [3.231, 8.449, 17.314], [9.181, 0.529, 23.449], [3.933, 8.543, 21.696], [0.431, 0.562, 21.497], [8.5, 6.656, 17.149], [9.518, 9.722, 19.84], [7.431, 5.822, 21.501], [5.866, 8.285, 14.652], [0.553, 8.569, 18.848], [9.182, 2.971, 23.509], [5.68, 5.781, 23.453], [0.674, 7.851, 16.654], [7.432, 1.825, 23.078], [0.405, 5.478, 19.344], [7.431, 8.543, 21.694], [2.18, 0.526, 23.447], [3.931, 1.821, 23.08], [7.151, 7.971, 16.159], [1.856, 9.709, 19.895], [5.857, 6.99, 17.649], [4.986, 6.566, 12.989], [10.036, 5.135, 11.127], [0.535, 2.573, 18.057], [5.263, 3.301, 15.442], [2.995, 0.497, 15.819], [5.635, 8.733, 12.705], [3.84, 2.046, 15.052], [1.745, 6.974, 18.985], [10.498, 0.346, 15.036], [6.955, 8.303, 19.294], [10.023, 6.196, 15.874], [6.529, 6.052, 15.372], [8.28, 10.396, 10.178], [3.65, 1.324, 13.163], [7.271, 0.33, 16.62], [1.466, 5.86, 15.038], [3.561, 5.067, 17.688], [4.025, 2.288, 17.768], [7.604, 3.009, 19.018], [5.279, 6.732, 14.591]]}, "structure_after_r2SCAN": {"cell_angstrom": [10.5, 10.5, 29.0], "elements": "O O O O O O Si O O O O Si O Si O O O O O O Si Si O O O Si O O Si Si O O Si O O O Si Si O O O Si O Si O Si O O O O O Si Si Si O O Si Si O Si O Si O Si O O O Si O O O Si O Hf Hf O O Hf O Hf Hf O O Hf O O Hf O O O O O Hf Hf Hf O O O O O O Hf O Hf O O O Hf O Hf O Hf Hf Hf O O Hf O O O O O O Hf O O O O O O O O Hf O O O Hf Hf O O Hf Hf O O O Be O O O Sn Sn O O O Sn O Be O Be O O O Sn Be", "tags": "01110010100100101010101110010100001011001011010001100111001001001101110112221122112222222111111122212222122211122111112121111222112112212122211111111111111111111111", "positions_angstrom": [[5.513, 0.102, 5.8], [9.498, 0.75, 10.036], [2.582, 6.496, 12.324], [6.464, 7.085, 10.426], [1.048, 9.253, 6.564], [4.401, 6.578, 8.689], [4.314, 3.569, 9.917], [0.268, 1.223, 5.759], [2.533, 3.001, 15.542], [9.171, 1.807, 7.745], [7.974, 6.078, 5.631], [2.044, 4.028, 14.34], [6.774, 4.021, 6.609], [9.333, 6.546, 8.373], [9.203, 1.848, 13.614], [2.059, 8.61, 8.878], [9.274, 4.219, 12.231], [5.366, 3.629, 8.691], [9.128, 6.349, 10.032], [2.837, 3.448, 9.251], [5.189, 7.638, 9.561], [8.251, 4.642, 6.41], [4.282, 4.872, 10.922], [7.981, 7.388, 12.336], [0.839, 3.331, 13.583], [6.03, 10.327, 8.814], [4.247, 4.987, 6.646], [6.694, 0.122, 10.246], [10.263, 1.562, 8.898], [2.665, 9.092, 10.32], [8.074, 7.434, 7.818], [4.642, 2.486, 6.392], [9.298, 1.867, 6.125], [9.106, 3.44, 5.688], [1.984, 2.326, 11.369], [2.879, 0.58, 6.299], [9.191, 0.361, 14.294], [1.579, 7.683, 12.715], [4.71, 0.629, 8.274], [7.489, 8.835, 5.704], [7.84, 0.202, 15.141], [4.408, 0.924, 6.684], [1.63, 8.715, 11.474], [3.341, 1.44, 11.542], [7.22, 0.104, 7.761], [3.788, 5.438, 12.354], [5.75, 8.758, 8.577], [9.016, 5.047, 7.799], [2.831, 7.26, 6.743], [4.564, 2.281, 10.863], [3.121, 0.104, 10.61], [1.318, 0.357, 6.68], [1.547, 7.996, 7.47], [1.536, 3.442, 10.253], [10.508, 7.192, 12.704], [1.044, 4.851, 10.834], [7.268, 7.373, 6.385], [4.265, 6.544, 7.067], [8.578, 8.852, 10.224], [5.257, 3.793, 7.078], [1.049, 0.831, 8.217], [9.216, 7.97, 13.302], [5.643, 7.14, 6.424], [7.098, 10.354, 6.149], [9.309, 4.26, 14.906], [4.091, 8.242, 10.604], [0.276, 7.023, 7.753], [9.704, 3.409, 13.558], [3.321, 4.224, 13.335], [0.253, 2.988, 9.412], [8.124, 0.929, 5.487], [8.064, 7.461, 10.678], [2.539, 1.309, 19.533], [0.607, 1.19, 22.945], [0.607, 6.445, 22.943], [5.86, 2.344, 23.367], [9.073, 1.105, 19.428], [5.534, 4.551, 16.509], [9.361, 7.595, 23.368], [9.358, 9.03, 21.839], [0.642, 0.563, 19.268], [7.018, 4.181, 18.003], [2.352, 7.593, 23.369], [7.607, 6.447, 22.948], [7.607, -0.059, 21.359], [4.106, -0.059, 21.357], [2.357, 3.78, 21.846], [5.858, 7.595, 23.376], [9.358, 5.153, 23.317], [5.941, 2.506, 19.838], [8.388, 9.149, 17.18], [9.771, 6.546, 19.323], [5.089, 8.246, 18.164], [1.535, 9.448, 15.785], [7.858, 9.816, 18.995], [9.018, 7.389, 14.807], [7.611, 2.667, 21.552], [4.107, 5.192, 21.361], [0.61, 5.184, 21.364], [9.134, 9.576, 13.196], [0.609, 2.658, 21.554], [4.107, 6.443, 22.948], [5.854, -0.097, 23.313], [2.356, 9.028, 21.838], [7.142, 0.895, 17.793], [0.607, 7.908, 21.545], [2.36, 5.151, 23.318], [5.859, 3.784, 21.842], [1.896, 8.353, 14.125], [4.547, 1.11, 19.52], [6.034, 9.166, 16.794], [5.857, 9.032, 21.844], [9.361, 3.782, 21.846], [7.879, 5.937, 18.932], [4.216, 5.921, 15.499], [9.129, 4.001, 19.597], [2.482, 2.858, 17.894], [5.592, 9.796, 19.474], [2.355, 2.34, 23.375], [0.846, 4.738, 17.246], [4.108, 2.666, 21.557], [0.812, 9.827, 17.682], [2.196, 3.836, 19.684], [2.638, 6.153, 16.792], [3.348, 7.994, 17.242], [9.356, -0.1, 23.312], [4.108, 7.915, 21.559], [0.607, -0.066, 21.36], [8.622, 6.216, 17.074], [9.659, 9.18, 19.713], [7.606, 5.194, 21.364], [6.044, 7.91, 14.55], [0.692, 8.037, 18.756], [9.358, 2.343, 23.372], [5.855, 5.153, 23.316], [0.792, 7.408, 16.617], [7.608, 1.197, 22.941], [0.56, 4.914, 19.242], [7.606, 7.915, 21.557], [2.356, -0.102, 23.31], [4.106, 1.193, 22.942], [7.315, 7.552, 16.119], [2.057, 9.12, 19.759], [6.007, 6.529, 17.57], [5.065, 6.282, 12.951], [10.112, 4.952, 11.255], [0.649, 2.136, 18.024], [5.393, 2.892, 15.397], [3.121, 0.068, 15.695], [5.784, 8.253, 12.623], [3.968, 1.647, 14.999], [1.886, 6.43, 18.881], [10.596, 0.046, 15.054], [7.117, 7.815, 19.196], [10.16, 5.778, 15.828], [6.656, 5.666, 15.253], [8.286, 10.358, 10.204], [3.707, 1.119, 13.088], [7.38, -0.127, 16.545], [1.574, 5.481, 14.951], [3.709, 4.572, 17.548], [4.153, 1.75, 17.671], [7.758, 2.52, 18.892], [5.385, 6.364, 14.546]]}, "run_times": ["melt and quench of 2 cells with the learned potential PET-MAD, 64 runs (164 atoms): 2,167 to 7,486 s each on 4 vCPUs (AMD EPYC, Intel Xeon).", "r²SCAN relaxation, 128 runs (164 atoms): 135 to 988 s each on 16 vCPUs (AMD EPYC, Intel Xeon).", "HSE06 single point, 4 runs (164 atoms): 730 to 1,393 s each on 16 vCPUs (AMD EPYC, Intel Xeon)."]}